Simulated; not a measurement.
{"formula": "La3Y13O24", "space_group": "P1", "property": "band gap under pressure", "method": {"name": "r²SCAN, from cells of slightly less and more volume with the shape and atoms relaxed, at 0 K", "program": "dft", "known_error": "In our tests of r²SCAN on nine mostly stiff crystals without moments, the gap's dE/d ln V was on average 1.0 eV from the measured one and its dE/dP 7 meV per GPa, though a soft crystal's error per GPa can be many times that."}, "notes": ["The remaining notes are on the crystal's structure and ground state.", "The gap in r²SCAN is typically 20 to 30% too narrow, by our tests."], "structure": {"cell": {"a": 9.263, "b": 9.329, "c": 9.332, "alpha": 109.59, "beta": 109.28, "gamma": 109.35}, "sites": [["La", "1a", 0, 0, 0], ["La", "1a", 0.0277, 0.2178, 0.7434], ["La", "1a", 0.8031, 0.5248, 0.7754], ["Y", "1a", 0.0298, 0.7141, 0.2499], ["Y", "1a", 0.0654, 0.5035, 0.5595], ["Y", "1a", 0.251, 0.4723, 0.2846], ["Y", "1a", 0.2784, 0.2477, 0.5244], ["Y", "1a", 0.2828, 0.7508, 0.0289], ["Y", "1a", 0.315, 0.0319, 0.7738], ["Y", "1a", 0.4907, 0.9922, 0.4887], ["Y", "1a", 0.5254, 0.7843, 0.8089], ["Y", "1a", 0.5292, 0.2795, 0.3062], ["Y", "1a", 0.5603, 0.4986, 0.061], ["Y", "1a", 0.7414, 0.9621, 0.2731], ["Y", "1a", 0.7752, 0.7443, 0.5192], ["Y", "1a", 0.777, 0.2506, 0.036], ["O", "1a", 0.0053, 0.2168, 0.4729], ["O", "1a", 0.0113, 0.491, 0.3025], ["O", "1a", 0.0199, 0.2714, 0.0092], ["O", "1a", 0.0481, 0.9669, 0.7537], ["O", "1a", 0.0521, 0.4916, 0.7968], ["O", "1a", 0.0568, 0.7879, 0.05], ["O", "1a", 0.2348, 0.9761, 0.4935], ["O", "1a", 0.2585, 0.221, 0.2672], ["O", "1a", 0.2725, 0.7852, 0.7898], ["O", "1a", 0.2908, 0.716, 0.2663], ["O", "1a", 0.3218, 0.2912, 0.7936], ["O", "1a", 0.3216, 0.5208, 0.5624], ["O", "1a", 0.5067, 0.7047, 0.0151], ["O", "1a", 0.5075, 0.5187, 0.2849], ["O", "1a", 0.5156, 0.0172, 0.2525], ["O", "1a", 0.5337, 0.2354, 0.0565], ["O", "1a", 0.5392, 0.2655, 0.5557], ["O", "1a", 0.5539, 0.0152, 0.757], ["O", "1a", 0.7268, 0.7386, 0.744], ["O", "1a", 0.7357, 0.9749, 0.5239], ["O", "1a", 0.7688, 0.4758, 0.9984], ["O", "1a", 0.7748, 0.0185, 0.0664], ["O", "1a", 0.8069, 0.5049, 0.5045], ["O", "1a", 0.8188, 0.7588, 0.2952]], "relaxed_in": "r²SCAN", "starting_structure": "a guess, made by putting other elements into another crystal's structure, and relaxing or resizing it with learned potentials"}, "values": {"gap_slope_with_pressure_meV_per_GPa": 16.6, "gap_slope_with_log_volume_eV": -2.35, "least_direct_gap_slope_with_log_volume_eV": -3.3, "hydrostatic_bulk_modulus_GPa": 141}, "ground_state": {"method": "r²SCAN", "program": "dft", "energy_above_hull_meV_per_atom": 16, "band_gap_eV": 4.32, "magnetic_order": "none"}, "notes_on_the_results": {"notes": ["With 2% less and more volume (steps of 0.02 in ln V), and the shape and atoms relaxed, the pressure changes by +2.95 and −2.70 GPa, which is a bulk modulus of 141 GPa. Each 1% of volume changes a by 0.35%, b by 0.33% and c by 0.33%, and the angles too.", "The r²SCAN gap changes by +46 meV when squeezed and by −48 meV when stretched, so dE/d ln V is −2.35 eV and dE/dP is 16.6 meV per GPa.", "The least direct gap changes by +66 meV when squeezed and by −66 meV when stretched, so its dE/d ln V is −3.30 eV and its dE/dP is 23.4 meV per GPa."]}, "run_times": {"this_property": ["r²SCAN relaxation in a fixed cell, 9 runs (40 atoms, 4×4×4 k-mesh): from 69 s (3 steps) to 2.4 min (5 steps) on 16 vCPUs (AMD EPYC), summing to 16 min.", "r²SCAN single point with band energies, 3 runs (40 atoms, 3×3×3 k-mesh): from 47 s (bands at 66 k-points) to 83 s (bands at 53 k-points) on 16 vCPUs, summing to 3.1 min.", "Together these used 5.1 vCPU-hours."]}}